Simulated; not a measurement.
{"material": "amorphous Ge₃₂Se₆₈", "nominal_atomic_percent": {"Ge": 32.0, "Se": 68.0}, "how_its_cells_were_made": "A learned potential (a NEP) cooled 6 melts of about 100 atoms (starting temperature 1200 K) at 0.7 K/ps, under 0.3 GPa, and another, PET-MAD, annealed them. VASP, in r²SCAN+rVV10 without spin, then relaxed each glass's atoms and volume at 0 K. The melts were cooled under a load, which was chosen to bring six trial glasses near their measured densities. So fast a quench leaves more disorder than a real glass has, and the composition may really crystallise or unmix.", "cell": "Number 4 of 6. One cell's values scatter about the glass's.", "atoms_in_the_cell": {"Ge": 32, "Se": 68}, "structure": {"method": "A learned potential's quench, last relaxed in r²SCAN+rVV10 by our DFT code.", "cubic_cell_side_angstrom": 14.603, "positions_angstrom": {"Ge": [[6.86, 7.12, 8.71], [14.08, 2.87, 10.81], [2.51, 13.59, 4.56], [9.69, 0.3, 3.38], [4.32, 4.72, 2.33], [13.67, 13.33, 5.42], [0.28, 8.38, 13.31], [3.07, 7.71, 9.03], [2.52, 2.93, 4.5], [12.63, 10.26, 10.34], [7.34, 0.28, 6.21], [8.2, 1.31, 13.27], [6.78, 6.05, 5.21], [6.79, 10.4, 1.04], [10.38, 13.48, 6.45], [3.06, 2.1, 11.2], [1.46, 6.58, 5.84], [0.24, 13.46, 2.13], [9.38, 8.42, 10.89], [4.72, 14.47, 12.33], [13.49, 7.04, 4.25], [4.48, 13.04, 7.37], [4.13, 11.52, 10.01], [10.69, 1.94, 10.95], [5.94, 7.46, 1.64], [8.72, 3.23, 5.65], [10.36, 6.06, 4.63], [13.77, 11.42, 0.13], [7.94, 13.32, 1.25], [11.72, 8.64, 13.54], [1.82, 5.42, 11.77], [12.87, 12.71, 8.73]], "Se": [[9.04, 0.26, 11.29], [4.75, 6.74, 3.74], [4.37, 12.25, 5.15], [6.49, 4.19, 6.51], [13.8, 6.33, 6.5], [6.12, 0.51, 14.17], [7.06, 8.78, 10.44], [10.2, 6.96, 9.21], [13.59, 12.34, 10.97], [7.98, 3.6, 12.74], [5.85, 5.28, 0.64], [2.29, 7.18, 13.3], [0.02, 4.22, 12.7], [10.65, 13.52, 8.79], [10.22, 2.05, 1.81], [8.41, 5.48, 9.46], [10.07, 12.77, 2.58], [8.11, 11.5, 14.07], [12.09, 5.49, 3.09], [12.66, 4.22, 9.51], [14.03, 14.39, 7.53], [3.31, 9.39, 10.71], [7.27, 8.01, 6.49], [5.06, 1.14, 10.37], [2.51, 8.49, 6.87], [2.57, 13.94, 2.23], [10.2, 0.78, 14.46], [2.2, 4.63, 1.31], [8.33, 5.56, 3.46], [11.52, 10.91, 14.11], [13.35, 7.59, 0.35], [4.87, 9.06, 0.33], [14.01, 13.77, 14.54], [11.81, 11.88, 5.45], [10.58, 8.34, 5.35], [12.82, 1.08, 11.69], [4.87, 12.1, 12.21], [1.4, 2.28, 9.53], [1.95, 1.02, 5.8], [14.45, 11.12, 2.37], [2.5, 0.56, 12.91], [5.99, 11.64, 8.54], [1.18, 6.36, 9.67], [0.93, 10.61, 13.33], [0.95, 11.93, 5.24], [7.38, 0.82, 3.87], [10.88, 0.93, 5.36], [6.18, 12.07, 2.49], [8.18, 12.66, 6.19], [3.83, 4.22, 11.94], [4.66, 2.71, 3.49], [13.13, 8.14, 11.52], [0.89, 3.36, 2.83], [12.99, 10.39, 8.01], [10.46, 4.83, 6.58], [10.25, 3.93, 12.22], [5.15, 0.67, 6.99], [7.94, 8.56, 2.14], [11.12, 2.59, 8.7], [9.64, 7.62, 13.18], [2.59, 12.86, 8.81], [13.51, 0.2, 3.57], [2.87, 4.66, 6.16], [4.77, 6.05, 8.95], [12.32, 9.07, 3.94], [8.4, 1.79, 7.71], [10.28, 10.58, 10.7], [1.15, 7.33, 3.61]]}}, "density": {"method": "The volume that VASP's r²SCAN+rVV10 gave after the learned potential's quench.", "known_error": "It was about 4% under the measured density in 32 chalcogenide glasses and films.", "g_per_cm3": 4.1}, "thermal_conductivity": {"method": "Calculated by the harmonic theory of Allen and Feldman, in r²SCAN+rVV10 without spin, by our plane-wave PAW DFT code. That relaxed the cell's atoms again at its volume, to 0.003 eV/Å, and found its force constants by perturbation theory, at 300 eV and Γ. They were interpolated to 4×4×4 wavevectors, with the long-ranged forces of the Born charges. A mode's diffusivity sums its couplings to the others by the heat flux, and we gave that sum's delta function a Gaussian's standard deviation of 0.41 meV, which is four spacings of the lower half of the modes. The modes have Bose–Einstein statistics, and the structure is frozen at every temperature. Anharmonicity, the long free paths of sound waves, any electrons' heat and a film's interfaces are left out.", "known_error": "It usually reads low, and it failed its check on changes. For about 35 chalcogenide glasses and films at room temperature, it gave a median of about 0.75 of the measured value, and 0.6 to 1.15 for eight in ten. Most bulk selenides read about 0.7, as did Ge₂Sb₂Te₅, the best-measured film, while one laboratory's films and two Te-rich glasses mostly read high. It followed the changes among bulk Ge–Ga–Se glasses, but among like tellurides it did worse than assuming none. Other temperatures are unchecked, and many such glasses soften or crystallise below 600 K.", "at_300_k_w_per_m_k": 0.142, "along_x_y_and_z_at_300_k_w_per_m_k": [0.159, 0.136, 0.13], "by_temperature_w_per_m_k": {"100 K": 0.121, "150 K": 0.132, "200 K": 0.137, "250 K": 0.14, "300 K": 0.142, "400 K": 0.144, "500 K": 0.145, "600 K": 0.145}}, "dielectric_response": {"method": "Perturbation theory in r²SCAN+rVV10 by our DFT code, on one shifted k-point, with the ions' part from the harmonic modes at Γ. One soft mode can dominate that part in a cell.", "known_error": "These weren't checked against measurements, and defect levels in a quenched cell's gap can inflate them. In 99 chalcogenide cells the electronic constant was a median 6% above that of a method in VASP, and the static one 9%.", "electronic_dielectric_constant": 6.36, "static_dielectric_constant": 8.87, "mean_born_charges_e": {"Ge": 2.33, "Se": -1.1}}, "run_times": ["r²SCAN+rVV10 relaxation, perturbation theory with a field and Allen–Feldman sums in our DFT code (100 atoms): 1,200 s on 16 vCPUs (AMD EPYC)."]}